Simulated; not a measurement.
{"formula": "LaAgGeTe3", "space_group": "P2_1/m", "property": "relaxed structure and formation energy", "method": {"name": "r²SCAN+rVV10", "program": "dft", "known_error": "On compounds with a large volume per atom in our tests, it missed measured formation enthalpies by 0.06 eV per atom and volumes by 1.7% on average. Its competing phases and elements may have used any of our builds. Put on one zero, their energies agreed within 0.13 meV per atom in nine of ten, but about one magnetic run in fifty ended in another state."}, "notes": ["A learned potential took the relaxation's first steps, and DFT finished it. No distortion of lower symmetry was looked for, except any that an order of spins or orbitals brings, so the crystal may be unstable against one.", "The values with spin–orbit coupling rest on a further run, with no atom moved. All the others leave it out.", "The hull is built from a list of measured and predicted phases of these elements, in the same method. Most of those were relaxed by a learned potential and then loosely by DFT, which in a few left the potential's cell as it was.", "In our tests the cohesive energies of 22 transition metals missed by 0.4 eV per atom on average, and a compound carries its elements' errors in proportion.", "A label such as Te1 counts that element's sites, in the structure's order.", "Our list of phases has no other structure of this formula, so none was compared.", "r²SCAN+rVV10 puts Cu's and Ag's filled d levels too high, so such a compound's gap is typically 0.6 to 1.1 eV too narrow, and can close."], "values": {"formation_energy_eV_per_atom": -0.79, "energy_above_hull_meV_per_atom": 63, "cohesive_energy_eV_per_atom": 3.95, "band_gap_eV": 1.14, "gap_is_direct": false, "least_direct_gap_eV": 1.34, "density_g_per_cm3": 6.63, "volume_Å3_per_atom": 29.3, "magnetic_order": "none", "formation_energy_with_spin_orbit_eV_per_atom": -0.783, "band_gap_with_spin_orbit_eV": 1.08, "least_direct_gap_with_spin_orbit_eV": 1.22, "dimensions_of_bonding": 3, "is_polar": false, "nearest_neighbours_Å": {"Ge–Te": 2.8, "Ag–Ag": 2.83, "Ag–Te": 2.83, "La–Te": 3.28}, "neighbours": {"Ag": "2 Ag at 2.83 Å, 4 Te (1 at 2.83, 2 at 2.86 and 1 at 2.94 Å) and 1 La at 3.54 Å [AgTe₄, with angles of 96, 98, 110 and 122°]", "La": "7 Te (4 at 3.28, 2 at 3.29 and 1 at 3.43 Å) and 1 Ag at 3.54 Å", "Ge": "6 Te at 2.80 to 3.29 Å [GeTe₆ octahedron, uneven bonds, angles 86 to 95°]", "Te1": "1 Ag at 2.83 Å, 2 Ge at 3.00 Å and 3 La (2 at 3.29 and 1 at 3.43 Å)", "Te2": "3 Ge (1 at 2.80 and 2 at 2.99 Å) and 2 La at 3.28 Å", "Te3": "3 Ag (2 at 2.86 and 1 at 2.94 Å), 2 La at 3.28 Å and 1 Ge at 3.29 Å"}, "shortest_distances_of_other_pairs_Å": {"Ag–Ge": 3.74}, "lowest_mixture_of_other_formulas": [{"formula": "LaTe2", "space_group": "P4bm", "share_of_atoms": 0.5, "formation_energy_eV_per_atom": -1.642, "structure_is_from": "the Materials Project"}, {"formula": "Ag2Te", "space_group": "P2_1/c", "share_of_atoms": 0.25, "formation_energy_eV_per_atom": -0.081, "structure_is_from": "the Materials Project"}, {"formula": "GeTe", "space_group": "R-3m", "share_of_atoms": 0.167, "formation_energy_eV_per_atom": -0.069, "structure_is_from": "Alexandria"}, {"formula": "Ge", "share_of_atoms": 0.083}], "energy_above_that_mixture_meV_per_atom": 63}, "structure": {"cell": {"a": 8.71, "b": 4.312, "c": 9.617, "beta": 103.24}, "sites": [["Ag", "2e", 0.0816, 0.25, 0.079], ["La", "2e", 0.1848, 0.25, 0.7436], ["Ge", "2e", 0.6651, 0.25, 0.6423], ["Te", "2e", 0.1004, 0.25, 0.3771], ["Te", "2e", 0.5694, 0.25, 0.344], ["Te", "2e", 0.7354, 0.25, 0.9932]], "relaxed_in": "r²SCAN+rVV10", "before_relaxation": {"source": "a calculated one from the Alexandria database", "space_group": "P2_1/m", "cell": {"a": 8.808, "b": 4.335, "c": 9.697, "beta": 101.91}, "sites": [["Ag", "2e", 0.0819, 0.25, 0.0812], ["La", "2e", 0.1773, 0.25, 0.7418], ["Ge", "2e", 0.6622, 0.25, 0.6443], ["Te", "2e", 0.1026, 0.25, 0.3785], ["Te", "2e", 0.5766, 0.25, 0.3467], ["Te", "2e", 0.739, 0.25, 0.9977]]}}, "notes_on_the_results": {"notes": ["Through its 4 Te, Ag shares edges with 2 Ag, 3 La and 2 Ge, and corners with 2 Ag (Ag–Te–Ag 98°), 3 La and 1 Ge. Through its 7 Te, La shares faces with 2 La, edges with 3 Ag, 2 La and 4 Ge, and corners with 3 Ag and 6 Ge. Through its 6 Te, Ge shares edges with 2 Ag, 4 La and 4 Ge, and corners with 1 Ag and 6 La.", "The formation energy is relative to fcc Ag, double hcp La, diamond Ge and trigonal Te.", "No moments survive from a start with parallel spins.", "The band gap is indirect, from a point near k = (0.44, 0, −0.57) to Γ. The least direct gap lies at the zone-boundary point k = (0, 0, 0.5). Here k is in the reciprocal axes of the conventional cell."]}, "run_times": {"relaxation_and_ground_state": ["The learned potential PET-MAD, first guess at the structure, which DFT may not use (12 atoms): 16 s on 4 vCPUs (AMD EPYC).", "r²SCAN+rVV10 single point, 2 runs (12 atoms): 15 s (18 k-points) and 20 s (30 k-points, spin-polarised) on 4 vCPUs (AMD EPYC).", "r²SCAN+rVV10 single point (12 atoms, 120 k-points): 10 s on 16 vCPUs (AMD EPYC).", "r²SCAN+rVV10 relaxation (12 atoms, 30 k-points, 9 steps): 16 s on 16 vCPUs (AMD EPYC).", "r²SCAN+rVV10 single point with band energies, 2 runs (12 atoms, 30 k-points): 8 s (bands at 26 k-points) and 17 s (bands at 85 k-points) on 16 vCPUs (AMD EPYC).", "r²SCAN+rVV10 single point with band energies, 2 runs (12 atoms, 30 k-points, bands at 11 k-points): 15 to 17 s each on 4 vCPUs (AMD EPYC).", "r²SCAN+rVV10+SOC single point with band energies (12 atoms, 18 k-points, bands at 13 k-points): 19 s on 16 vCPUs (AMD EPYC).", "Together these used 24 vCPU-minutes."]}}